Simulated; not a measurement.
{"formula": "Fe2Sn(PO4)3", "space_group": "R-3c", "property": "magnetic ground state among collinear orders", "method": {"name": "r²SCAN+U (U = 2.5 eV on Fe)", "program": "dft", "known_error": "On oxides and halides with a U in our tests, it told rightly whether a magnet has a net moment or is an antiferromagnet in 158 of 184, missed measured ordered moments by 0.3 μB on average, and gave an order to 10 of 11 that really have none. Its competing phases and elements may have used any of our builds. Put on one zero, their energies agreed within 0.13 meV per atom in nine of ten, but about one magnetic run in fifty ended in another state."}, "notes": ["The moments are spins alone, and a site's is that within a sphere whose radius is about 0.4 of its atom's shortest bond.", "A label such as O1 counts that element's sites, in the structure's order.", "The values with spin–orbit coupling rest on a further run, with no atom moved and the spins started along c. All the others leave it out.", "In our tests on oxides, the gap in r²SCAN with a U missed measured ones by 0.5 eV on average, and was about as often too wide as too narrow."], "caution": "Some of these results are doubtful; see the notes after them.", "structure": {"cell": {"a": 8.605, "c": 21.36}, "sites": [["Fe", "12c", 0, 0, 0.1486], ["Sn", "6b", 0, 0, 0], ["P", "18e", 0.2931, 0, 0.25], ["O", "36f", 0.0001, 0.1976, 0.1905], ["O", "36f", 0.017, 0.1822, 0.9204]], "relaxed_in": "r²SCAN+U (U = 2.5 eV on Fe)", "starting_structure": "a calculated one from the Alexandria database"}, "values": {"magnetic_order": "antiferromagnetic", "kind_of_order_is_decided_in_this_method": true, "net_moment_μB_per_formula_unit": 0.0, "site_moments_μB": {"Fe": [3.99, -3.99], "Sn": [0.21, -0.21], "O1": [0.07, -0.07]}, "with_spin_orbit": {"sizes_of_spin_moments_μB": {"Fe": 3.99, "Sn": 0.21}}, "without_it_on_the_same_k_points": {"sizes_of_spin_moments_μB": {"Fe": 3.99, "Sn": 0.21}}, "list_of_orders": [{"order": "the ground state's order (spins opposed in all of the Fe–Fe pairs at 4.33 Å and none at 5.03 Å)", "energy_meV_per_magnetic_atom": -16.1}, {"order": "spins opposed in half of the Fe–Fe pairs at 4.33 Å and half at 5.03 Å", "energy_meV_per_magnetic_atom": -1.0}, {"order": "parallel spins", "energy_meV_per_magnetic_atom": 0}, {"order": "spins opposed in none of the Fe–Fe pairs at 4.33 Å and all at 5.03 Å", "energy_meV_per_magnetic_atom": 1.9}]}, "ground_state": {"method": "r²SCAN+U", "program": "dft", "energy_above_hull_meV_per_atom": 101}, "notes_on_the_results": {"notes": ["By their coarse meshes of k-points, the list's energies can be several meV off.", "Spins are opposed in all of the Fe–Fe pairs at 4.33 Å and in none at 5.03 Å. The spins form alternating (011) layers, 1.2 Å apart.", "This is the lowest state found from 12 collinear starts. The list's distances and energies, per Fe, are from rougher runs with fewer k-points, on the structure relaxed from parallel spins. With the full k-points, and relaxed only where that promised a gain, this state lies 16.1 meV per Fe below parallel spins. Relaxing this order promised next to no gain, so its structure is the one to which the parallel start relaxed. The list leaves out further states, from +8.3 up.", "The electrons with a U may settle in several states, and this is the lowest that a search found in this cell. A run that starts from free atoms' orbitals, with high parallel spins, ends instead in another insulating state. That lies 4 meV per atom above the lowest state that a search of the orbitals finds, with both on a starting guess that a learned potential had relaxed and DFT hadn't."]}}